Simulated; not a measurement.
{"formula": "WFeP", "space_group": "P2_1/m", "property": "Bader charges", "method": {"name": "r²SCAN, with Bader's analysis of the density", "program": "our DFT code", "known_error": "In our tests on over 100 crystals, our DFT code's and VASP's mean charges of an element differed by 0.01 e in the median, and by about 0.3 e at most, in perchlorates, where our DFT code's match a calculation with all the electrons."}, "notes": ["Sites are numbered by element in the order of the structure's list, and are given only where an element's atoms differ by 0.05 e or more.", "A Bader charge is not an oxidation state: in a salt it's usually smaller, and in an alloy it also counts how the atoms share the space.", "Our own script averages the atoms' charges, and gives any maximum of the density on a bond between two like atoms of a non-metal or metalloid to those atoms.", "Electrons between the atoms, as in an electride, count as an atom's unless the density has a maximum there.", "The values leave out spin–orbit coupling.", "The remaining notes are on the crystal's structure and ground state.", "r²SCAN puts the magnetic metals Cr, Fe and Co too low in energy beside many of their compounds, so one that has been made can seem unstable, most of all where that element is among its competing phases."], "caution": "The crystal's structure or ground state is in some doubt; see the notes after the results.", "values": {"mean_charges_e": {"W": 0.91, "Fe": 0.08, "P": -0.99}, "charges_of_unlike_sites_e": {"P1": -0.95, "P2": -1.03, "P3": -0.98}, "mean_basin_volumes_Å3": {"W": 13.3, "Fe": 9.6, "P": 13.0}}, "structure": {"cell": {"a": 5.801, "b": 3.701, "c": 10.021, "beta": 90.36}, "sites": [["W", "2e", 0.0267, 0.25, 0.2123], ["W", "2e", 0.5306, 0.25, 0.118], ["W", "2e", 0.6513, 0.25, 0.42], ["Fe", "2e", 0.0171, 0.25, 0.5884], ["Fe", "2e", 0.1391, 0.25, 0.9571], ["Fe", "2e", 0.6351, 0.25, 0.7097], ["P", "2e", 0.2328, 0.25, 0.4137], ["P", "2e", 0.2682, 0.25, 0.7503], ["P", "2e", 0.7664, 0.25, 0.9181]], "relaxed_in": "r²SCAN", "starting_structure": "a calculated one from the Alexandria database"}, "ground_state": {"method": "r²SCAN", "program": "our DFT code", "energy_above_hull_meV_per_atom": 46, "magnetic_order": "ferrimagnetic", "kind_of_order_is_decided_in_this_method": false}, "notes_on_the_results": {"notes": ["The remaining notes are on the crystal's structure and ground state.", "Another structure of this formula, one built by analogy with a form of MoFeP, in space group Pnma, lies 21 meV per atom below the crystal.", "The magnetic order is undecided, since the lowest states are too close to rank with confidence. DFT often gives a metal weak moments that the real one lacks, so this one's may not be real."]}, "run_times": {"this_property": ["Our DFT code, r²SCAN single point with Bader charges (18 atoms, 440 k-points, spin-polarised): 2.2 min on 16 vCPUs (Intel Xeon)."]}}